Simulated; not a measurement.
{"formula": "RbAgCrTe3", "space_group": "P2_1/m", "property": "plasma frequency and Fermi velocity", "method": {"name": "r²SCAN+rVV10", "program": "The DFT code and BoltzTraP2 26.3.1", "known_error": "In our tests on 28 metals, its plasma frequencies missed the measured ones by 13% in the median and were mostly too high, most of all in the magnets Fe and FeSn, at 1.7 and 2.6 times the measured."}, "notes": ["BoltzTraP2 interpolated the bands from 1197 irreducible k-points. The sums over the Fermi surface are at 300 K, without spin–orbit coupling. The plasma frequency is Drude's, unscreened. All electrons are taken to have one mean free path λ, which isn't calculated. Correlations that make electrons heavier are left out.", "These are the figures of the magnetic order that is given, and can change much with that order.", "The remaining notes are on the crystal's structure and ground state.", "r²SCAN+rVV10 can give a metal moments that are too large, or that the real one lacks, and can choose the wrong order."], "caution": "The crystal's structure or ground state is in some doubt; see the notes after the results.", "structure": {"cell": {"a": 9.012, "b": 4.042, "c": 10.668, "beta": 112.99}, "sites": [["Rb", "2e", 0.2344, 0.25, 0.2768], ["Ag", "2e", 0.0617, 0.25, 0.6021], ["Cr", "2e", 0.6736, 0.25, 0.1479], ["Te", "2e", 0.1305, 0.25, 0.8771], ["Te", "2e", 0.5409, 0.25, 0.8695], ["Te", "2e", 0.7301, 0.25, 0.4225]], "relaxed_in": "r²SCAN+rVV10", "starting_structure": "a calculated one from the Alexandria database"}, "values": {"plasma_frequency_eV": 2.02, "rms_fermi_velocity_1e5_m_per_s": 4.07, "resistivity_times_mean_free_path_1e-16_ohm_m2": 53.1, "lowest_plasma_frequency_eV": 0.39, "highest_plasma_frequency_eV": 3.02, "resistivity_times_mean_free_path_along_best_axis_1e-16_ohm_m2": 24.6, "resistivity_times_mean_free_path_along_worst_axis_1e-16_ohm_m2": 899, "spin_polarisation_of_current_percent": 2}, "ground_state": {"method": "r²SCAN+rVV10", "program": "dft", "energy_above_hull_meV_per_atom": 34, "magnetic_order": "ferromagnetic", "kind_of_order_is_decided_in_this_method": false}, "notes_on_the_results": {"notes": ["The plasma frequency is 3.02 eV along b, 1.73 along [101] and 0.39 at 12° from [10−1], with a root mean square of 2.02.", "The resistivity times λ is 24.6 × 10⁻¹⁶ Ω m² along b, 68.0 along [101] and 899 at 11° from [10−1], with a harmonic mean of 53.1.", "The mean plasma frequency is 1.44 eV for the majority spin and 1.41 eV for the minority spin, which add in squares. In these sums the two spins have 0.19 and 0.09 states per eV and atom, with root-mean-square velocities of 3.53 and 5.00 × 10⁵ m/s. With one relaxation time, the current's spin polarisation is 2%, in favour of the majority spin.", "The remaining notes are on the crystal's structure and ground state.", "The magnetic order is undecided, since the lowest states are too close to rank with confidence."]}, "run_times": {"this_property": ["r²SCAN+rVV10 single point with band energies, 9 runs (12 atoms, 240 k-points, spin-polarised): from 33 s to 2.1 min (both of those: bands at 399 k-points) on 16 vCPUs, summing to 13 min.", "BoltzTraP2, band interpolation and Boltzmann transport, 4 runs (12 atoms, 11 bands): from 2 s (72 irreducible k-points) to 6 s (1,197 irreducible k-points) on 4 vCPUs (AMD EPYC), summing to 14 s.", "Together these used 3.4 vCPU-hours."]}}